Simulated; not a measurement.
{"formula": "GdScH2Br4", "space_group": "P-6m2", "property": "altermagnetism and spin splitting", "method": {"name": "r²SCAN+rVV10", "program": "dft", "known_error": "Its classing of a given order agreed with a second analysis for all 137 antiferromagnets in our tests, so it is as sure as the calculated order and structure."}, "notes": ["These values belong to the calculated collinear order, which may well not be the real one, and another order would have others.", "The remaining notes are on the crystal's structure and ground state.", "The gap of a halide in r²SCAN+rVV10 is typically 25 to 35% too narrow, by our tests.", "r²SCAN+rVV10 can choose the wrong magnetic order, or give one to a crystal that really has none."], "structure": {"cell": {"a": 3.73, "c": 13.911}, "sites": [["Gd", "1a", 0, 0, 0], ["Sc", "1b", 0, 0, 0.5], ["H", "1c", "1/3", "2/3", 0], ["H", "1f", "2/3", "1/3", 0.5], ["Br", "2h", "1/3", "2/3", 0.3707], ["Br", "2i", "2/3", "1/3", 0.1411]], "relaxed_in": "r²SCAN+rVV10", "starting_structure": "a calculated one from the Open Quantum Materials Database"}, "values": {"is_altermagnet": false, "largest_spin_moment_within_a_sphere_μB": 6.82}, "ground_state": {"method": "r²SCAN+rVV10", "program": "dft", "energy_above_hull_meV_per_atom": 23, "magnetic_order": "antiferromagnetic"}, "notes_on_the_results": {"notes": ["In the calculated order, spins are opposed in 2/3 of the Gd–Gd pairs at 3.73 Å. The real crystal's pattern can be another.", "It isn't an altermagnet, since a translation takes one spin's atoms to the other's, which makes the two spins' bands the same at every k-point. None of the orders that were searched is one."]}}